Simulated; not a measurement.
{"material": "amorphous SiO₂/largely crystalline HfO₂ with an oxide layer of 75% Pm and 25% Sn", "family": "dipole layers between amorphous silica and largely crystalline hafnia", "design": {"dopant": "Sn", "codopant": "Pm", "share": 75}, "added_cations_1e14_per_cm2": {"Pm": 5.44, "Sn": 1.81}, "method": "Learned potentials made this structure. NEP89 quenched the two films, and PET-MAD relaxed them, and then, with every mass set to 25 u, melted the middle of the stack at 5000 K, held it at 3200 K for 4.5 ps, cooled it to 1400 K in 9 ps and then to 100 K, and relaxed it. r²SCAN in our DFT code at 500 eV (PAW, Γ point, dipole correction) then relaxed it for up to 12 steps, towards 0.12 eV/Å. Atoms tagged 0 stayed where the potentials put them, and those tagged 2 moved as one body. The undoped stacks' and crystalline oxides' values were calculated beforehand in our DFT code, with the same PAW files. A threshold shift is the vacuum step of a blank, which is the same stack with a layer of HfO₂, less this stack's. The learned potential is poor for open 4f shells, so it melted La in place of Pm, and only the DFT relaxation tells the two apart. There Pm is trivalent, with its 4f electrons held in the core, so their levels are left out of the gap.", "check_against_measurements": "This method missed its check: for six elements, differences between mean shifts were 0.32 V off, where 0.25 was allowed and predicting no change gives 0.44. That supports a large change's direction, and not its size. The other quantities are unchecked. No measured shift was compared for Pm. No measured shift was compared for Sn.", "limits": "There is no silicon channel, gate metal or fixed charge, and the layer was put at the interface by hand. The potentials have no explicit long-range electrostatics. PET-MAD's energies favour large dipoles more than r²SCAN's do, so it probably exaggerates differences between layers. The slab's free faces can set its gap. The melt's height is fixed by an assumed volume for each oxide, which the added thickness mostly repeats.", "note": "This is one small glass. Its step scatters from glass to glass by 0.6 to 1.2 V, depending on the layer, so only the mean of many is a prediction. A state's shares are as our DFT code divides it among the atoms, and another division would give other shares.", "caution": "Some of these results are doubtful; see the notes after them.", "zero_of_the_shifts": "The blank only adds HfO₂ to HfO₂, which should shift nothing, yet its vacuum step lies 0.26 ± 0.05 V from that of the stack with no layer, for an unknown cause. So the zero of these shifts is unsure by about that much, and those from the blank were mostly more negative than the measured ones.", "threshold_shift_of_all_cells_V": {"mean": -0.425, "standard_error": 0.08, "cells": 123, "mean_from_the_stack_with_no_layer": -0.168}, "r2SCAN": {"vacuum_step_hafnia_less_silica_eV": -1.678, "slab_gap_eV": 3.847, "highest_filled_state_shares": {"O": 0.95, "Si": 0.0, "Hf": 0.02, "Sn": 0.0, "Pm": 0.03}, "lowest_empty_state_shares": {"O": 0.38, "Si": 0.0, "Hf": 0.62, "Sn": 0.0, "Pm": 0.0}, "threshold_shift_V": 0.402, "largest_force_left_eV_per_angstrom": 0.11, "dopants": {"Pm": {"effective_coordination_number": 5.3, "oxygen_bond_angstrom": 2.395, "share_of_its_oxygens_on_Si": 0.5, "share_of_its_oxygens_on_Hf": 0.57}, "Sn": {"effective_coordination_number": 5.62, "oxygen_bond_angstrom": 2.062, "share_of_its_oxygens_on_Si": 0.67, "share_of_its_oxygens_on_Hf": 0.25}}, "Si_O_Si_bridges": 40, "oxygens_on_one_Si": 16, "O_O_bonds": 0}, "structure_from_the_learned_potentials": {"cell_angstrom": [10.5, 10.5, 29.0], "elements": "O O O O O O Si O Si Si Si O O O O O Si Si Si O O O O O O Si Si Si O O O Si O O O O Si O O O O Si O O O O Si Si O O Si Si O O Si O O O O O Si Si Si Si O O O Si O O O Si O O Hf O O Hf Hf Hf O O O Hf O O O O Hf O O O Hf O O Hf O O O O Hf O Hf O O Hf O O O O O O Hf Hf Hf O Hf Hf O O O Hf Hf O Hf O O O Hf O Hf O O O O O O O O Hf Hf O O Hf O O O Sn O Pm Sn O Pm O Pm O Pm O Pm O O Pm O O O", "tags": "010001100100101110101101100111011110100001101111011100001100000110101010222211121121122122122121222111221222211122111111122211121211212121222211111111111111111111111", "positions_angstrom": [[2.609, 7.785, 8.125], [8.676, 3.662, 15.502], [5.663, 5.964, 8.342], [4.306, 8.141, 6.177], [8.296, 1.01, 6.013], [7.259, 10.429, 12.724], [9.194, 3.118, 11.015], [8.242, 5.737, 7.337], [5.286, 4.387, 8.276], [7.069, 10.324, 17.153], [10.488, 8.053, 6.291], [6.395, 3.799, 7.266], [3.378, 4.573, 12.615], [2.153, 3.563, 5.557], [5.365, 3.797, 9.78], [9.897, 9.791, 10.408], [2.028, 5.33, 13.205], [8.825, 5.439, 5.85], [1.272, 7.375, 8.916], [3.838, 4.085, 7.614], [3.898, 1.405, 9.244], [0.886, 5.519, 12.04], [0.274, 1.742, 5.847], [5.991, 5.505, 11.801], [9.829, 8.906, 15.395], [6.728, 1.001, 6.344], [0.624, 3.317, 6.091], [3.826, 3.001, 12.799], [7.796, 6.813, 9.617], [10.012, 4.128, 10.05], [6.477, 1.127, 7.972], [5.292, 0.512, 9.03], [1.479, 4.292, 14.291], [5.75, 0.264, 10.575], [5.39, 2.999, 12.314], [6.797, 8.0, 7.361], [0.854, 4.252, 9.15], [1.538, 8.068, 5.773], [9.853, 0.628, 8.041], [2.889, 5.972, 6.102], [6.051, 10.086, 5.92], [10.006, 6.167, 12.613], [1.326, 0.948, 9.92], [4.785, 4.361, 5.197], [3.659, 2.413, 14.292], [2.101, 3.406, 9.76], [2.625, 1.924, 10.116], [10.235, 0.648, 9.598], [9.567, 6.902, 5.553], [10.299, 6.574, 14.137], [5.924, 9.833, 11.956], [0.217, 8.756, 11.331], [9.976, 4.324, 5.521], [4.895, 9.647, 8.241], [7.15, 6.618, 8.154], [6.222, 2.207, 5.36], [2.952, 2.029, 11.759], [1.264, 5.79, 9.113], [7.487, 4.775, 5.088], [0.604, 3.731, 7.645], [3.409, 4.463, 6.08], [5.507, 8.925, 6.923], [6.265, 3.812, 5.646], [6.093, 4.009, 11.209], [1.327, 8.095, 10.36], [0.049, 7.833, 7.942], [5.712, 9.924, 17.954], [2.859, 7.511, 6.541], [9.636, 7.565, 11.724], [9.984, 9.557, 5.942], [0.808, 2.142, 15.751], [9.77, 0.587, 6.434], [8.871, 3.692, 21.898], [1.878, 8.943, 21.905], [7.121, 10.357, 22.384], [3.621, 1.297, 23.912], [1.567, 2.481, 19.274], [2.145, 8.401, 19.64], [2.008, 4.505, 19.476], [5.373, 2.444, 23.486], [7.35, 1.372, 16.934], [4.463, 2.064, 19.747], [3.627, 8.988, 23.863], [7.596, 3.355, 17.175], [7.364, 7.657, 13.535], [1.874, 6.221, 22.096], [7.124, 6.548, 23.908], [10.405, 4.689, 20.12], [7.123, 5.106, 22.382], [1.874, 3.693, 21.901], [7.301, 7.742, 19.511], [5.376, 3.69, 21.899], [3.622, 10.356, 22.387], [9.758, 2.83, 12.497], [8.873, 8.941, 21.902], [5.64, 3.615, 19.812], [0.125, 6.547, 23.91], [5.372, 0.969, 22.098], [7.124, 1.298, 23.908], [7.049, 10.201, 20.325], [9.482, 2.526, 19.839], [7.105, 5.141, 20.331], [8.872, 2.444, 23.483], [3.624, 3.739, 23.857], [1.889, 6.525, 18.936], [1.875, 7.692, 23.488], [1.874, 0.971, 22.097], [0.123, 1.299, 23.91], [3.625, 6.546, 23.908], [3.641, 9.968, 20.221], [1.874, 9.956, 15.123], [3.798, 4.813, 20.253], [0.123, 10.358, 22.386], [3.624, 5.106, 22.382], [8.226, 9.37, 14.28], [10.071, 7.755, 19.662], [5.553, 8.891, 19.686], [2.995, 1.139, 18.902], [6.096, 3.141, 15.488], [5.62, 3.967, 17.832], [2.663, 4.5, 17.527], [5.374, 7.693, 23.484], [1.873, 2.444, 23.486], [0.122, 8.989, 23.861], [8.688, 6.116, 19.53], [1.755, 9.865, 18.405], [7.529, 2.722, 19.456], [8.873, 0.968, 22.095], [4.317, 3.484, 16.239], [5.372, 8.941, 21.899], [3.237, 6.612, 17.077], [9.602, 2.665, 17.918], [5.374, 6.218, 22.093], [10.012, 0.471, 19.987], [7.121, 8.99, 23.858], [8.447, 9.73, 17.793], [7.123, 3.741, 23.86], [2.516, 6.86, 13.602], [0.12, 3.74, 23.857], [0.123, 5.108, 22.383], [8.874, 7.693, 23.487], [8.874, 6.22, 22.096], [8.639, 5.409, 12.31], [8.807, 9.306, 19.731], [7.578, 3.373, 11.156], [3.981, 7.822, 18.811], [9.184, 0.741, 14.437], [1.056, 8.147, 14.631], [1.537, 6.996, 16.245], [10.483, 0.376, 16.805], [7.445, 6.931, 11.56], [3.641, 1.617, 17.066], [0.895, 1.511, 13.664], [4.137, 8.054, 15.83], [4.149, 10.334, 15.404], [6.823, 9.698, 15.645], [7.686, 2.402, 13.832], [8.546, 5.193, 17.847], [0.215, 4.434, 16.185], [6.004, 8.306, 11.386], [4.774, 9.743, 13.141], [4.918, 7.047, 13.904], [4.234, 5.433, 15.668], [0.71, 9.31, 12.76], [9.237, 1.72, 10.217]]}, "structure_after_r2SCAN": {"cell_angstrom": [10.5, 10.5, 29.0], "elements": "O O O O O O Si O Si Si Si O O O O O Si Si Si O O O O O O Si Si Si O O O Si O O O O Si O O O O Si O O O O Si Si O O Si Si O O Si O O O O O Si Si Si Si O O O Si O O O Si O O Hf O O Hf Hf Hf O O O Hf O O O O Hf O O O Hf O O Hf O O O O Hf O Hf O O Hf O O O O O O Hf Hf Hf O Hf Hf O O O Hf Hf O Hf O O O Hf O Hf O O O O O O O O Hf Hf O O Hf O O O Sn O Pm Sn O Pm O Pm O Pm O Pm O O Pm O O O", "tags": "010001100100101110101101100111011110100001101111011100001100000110101010222211121121122122122121222111221222211122111111122211121211212121222211111111111111111111111", "positions_angstrom": [[2.609, 7.785, 8.125], [8.812, 3.699, 15.116], [5.663, 5.964, 8.342], [4.306, 8.141, 6.177], [8.296, 1.01, 6.013], [7.376, 10.396, 12.557], [9.239, 3.152, 10.976], [8.242, 5.737, 7.337], [5.286, 4.387, 8.276], [7.146, 10.492, 16.776], [10.488, 8.053, 6.291], [6.395, 3.799, 7.266], [3.431, 4.522, 12.32], [2.153, 3.563, 5.557], [5.413, 3.769, 9.756], [9.859, 9.791, 10.36], [2.147, 5.355, 12.954], [8.825, 5.439, 5.85], [1.278, 7.363, 8.895], [3.838, 4.085, 7.614], [3.894, 1.41, 9.166], [0.945, 5.549, 11.848], [0.274, 1.742, 5.847], [6.035, 5.477, 11.768], [9.947, 8.866, 15.244], [6.728, 1.001, 6.344], [0.624, 3.317, 6.091], [3.854, 2.968, 12.628], [7.833, 6.823, 9.592], [9.999, 4.172, 9.99], [6.477, 1.127, 7.972], [5.29, 0.52, 8.998], [1.64, 4.335, 14.071], [5.759, 0.278, 10.527], [5.429, 2.912, 12.216], [6.797, 8.0, 7.361], [0.866, 4.259, 9.133], [1.538, 8.068, 5.773], [9.853, 0.628, 8.041], [2.889, 5.972, 6.102], [6.051, 10.086, 5.92], [10.078, 6.152, 12.486], [1.334, 0.896, 9.87], [4.785, 4.361, 5.197], [3.682, 2.402, 14.119], [2.082, 3.377, 9.741], [2.615, 1.89, 10.04], [10.232, 0.651, 9.58], [9.567, 6.902, 5.553], [10.412, 6.54, 14.003], [5.989, 9.836, 11.868], [0.216, 8.775, 11.255], [9.976, 4.324, 5.521], [4.895, 9.647, 8.241], [7.15, 6.618, 8.154], [6.222, 2.207, 5.36], [2.95, 1.947, 11.672], [1.312, 5.782, 9.066], [7.487, 4.775, 5.088], [0.604, 3.731, 7.645], [3.409, 4.463, 6.08], [5.507, 8.925, 6.923], [6.265, 3.812, 5.646], [6.132, 3.976, 11.187], [1.333, 8.099, 10.323], [0.049, 7.833, 7.942], [5.8, 10.064, 17.58], [2.859, 7.511, 6.541], [9.651, 7.598, 11.692], [9.984, 9.557, 5.942], [0.933, 2.169, 15.494], [9.77, 0.587, 6.434], [9.024, 3.819, 21.453], [2.031, 9.07, 21.46], [7.274, 10.484, 21.939], [3.774, 1.424, 23.467], [1.609, 2.577, 18.886], [2.271, 8.511, 19.238], [2.156, 4.595, 19.101], [5.526, 2.571, 23.041], [7.321, 1.538, 16.481], [4.509, 2.228, 19.373], [3.78, 9.116, 23.418], [7.704, 3.494, 16.759], [7.406, 7.625, 13.45], [2.027, 6.348, 21.651], [7.277, 6.675, 23.463], [10.538, 4.814, 19.684], [7.276, 5.234, 21.937], [2.027, 3.821, 21.456], [7.455, 7.865, 19.045], [5.529, 3.817, 21.454], [3.776, 10.483, 21.942], [9.857, 2.829, 12.424], [9.026, 9.068, 21.457], [5.79, 3.698, 19.39], [0.278, 6.675, 23.465], [5.525, 1.097, 21.653], [7.276, 1.426, 23.463], [7.198, 10.314, 19.894], [9.652, 2.62, 19.398], [7.262, 5.27, 19.884], [9.025, 2.572, 23.038], [3.778, 3.866, 23.412], [2.056, 6.604, 18.607], [2.028, 7.82, 23.043], [2.027, 1.098, 21.652], [0.276, 1.426, 23.465], [3.778, 6.673, 23.463], [3.765, 10.093, 19.797], [1.946, 10.016, 14.901], [3.96, 4.947, 19.833], [0.276, 10.485, 21.941], [3.777, 5.234, 21.937], [8.373, 9.334, 14.084], [10.223, 7.874, 19.216], [5.697, 8.985, 19.272], [3.074, 1.253, 18.53], [6.204, 3.302, 15.074], [5.736, 4.098, 17.435], [2.777, 4.538, 17.166], [5.527, 7.82, 23.039], [2.026, 2.571, 23.041], [0.276, 9.116, 23.416], [8.848, 6.224, 19.078], [1.873, 9.966, 17.986], [7.666, 2.832, 19.059], [9.026, 1.095, 21.65], [4.424, 3.564, 15.86], [5.525, 9.069, 21.454], [3.389, 6.657, 16.769], [9.684, 2.704, 17.49], [5.527, 6.346, 21.648], [10.181, 0.55, 19.569], [7.274, 9.117, 23.413], [8.558, 9.982, 17.406], [7.276, 3.868, 23.415], [2.636, 6.892, 13.32], [0.273, 3.868, 23.412], [0.276, 5.236, 21.938], [9.027, 7.82, 23.042], [9.027, 6.347, 21.651], [8.72, 5.391, 12.176], [8.944, 9.414, 19.304], [7.621, 3.339, 11.176], [4.127, 7.914, 18.454], [9.347, 0.693, 14.263], [1.166, 8.159, 14.433], [1.668, 7.018, 15.995], [10.633, 0.372, 16.474], [7.477, 6.902, 11.517], [3.8, 1.674, 16.735], [0.97, 1.475, 13.464], [4.217, 8.142, 15.58], [4.191, 10.371, 15.215], [6.906, 9.775, 15.322], [7.807, 2.308, 13.655], [8.749, 5.289, 17.406], [0.328, 4.382, 15.859], [6.019, 8.286, 11.346], [4.852, 9.789, 13.056], [4.973, 7.179, 13.688], [4.362, 5.526, 15.311], [0.749, 9.369, 12.647], [9.27, 1.751, 10.184]]}, "notes_on_the_results": {"known_limit": "Where our DFT code holds a lanthanide's 4f shell in the core, it uses pslibrary's PAW files with an added f projector. That projector was set by agreement with VASP, so a repeat in VASP isn't wholly independent. "}, "run_times": ["melt and quench of 2 cells with the learned potential PET-MAD, 64 runs (165 atoms): 2,199 to 6,314 s each on 4 vCPUs (AMD EPYC, Intel Xeon).", "r²SCAN relaxation in our DFT code, 126 runs (165 atoms): 157 to 1,215 s each on 16 vCPUs (AMD EPYC, Intel Xeon).", "HSE06 single point in our DFT code, 4 runs (165 atoms): 413 to 1,012 s each on 16 vCPUs (AMD EPYC, Intel Xeon)."]}